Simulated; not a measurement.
{"formula": "MgBeSi2P4", "space_group": "I-4", "property": "point defect", "of": {"defect": "Li on Be's site"}, "method": {"name": "HSE06 supercell at one k-point, with the atoms held where r²SCAN left them after a search in PBEsol, and corrected for its size", "program": "VASP 6.6.1, with our DFT code for the band gap and the permittivities, and pydefect 0.10.1 for the correction", "known_error": "Only two deep acceptors' levels were checked, which were 0.06 and 0.13 eV deeper than measured; it binds localised holes less deeply than our study in r²SCAN, by up to 2 eV in the widest gaps."}, "notes": ["Charges from +1 to −1 were calculated, in a supercell of 48 atoms whose images lie 10.0 Å apart. There, at one mean-value k-point, away from Γ, VASP relaxed eight defect structures with PBEsol, and then, with r²SCAN, the best at each charge that the defect held. A relaxation stops, often at its first step in the second functional, once it is predicted to gain under 4 meV more in the first or 8 meV in the second, and that gain is counted. One that runs out of steps may have up to 50 meV left. The size correction (after Kumagai and Oba) uses a static permittivity of 10.1 to 10.4 by axis.", "Only the nearest neighbours are listed, so longer bonds may be left out.", "The remaining notes are on the crystal's structure and ground state.", "The gap in r²SCAN is typically 20 to 30% too narrow, by our tests."], "caution": "Some of these results are doubtful; see the notes after them.", "values": {"host_band_gap_eV": 1.98, "stable_charges": [0, -1], "further_charges_may_be_stable": true, "transition_levels": [{"charges": "0/-1", "above_valence_band_eV": null, "below_conduction_band_eV": null}]}, "structure": {"cell": {"a": 5.368, "c": 10.417}, "sites": [["Mg", "2a", 0, 0, 0], ["Be", "2c", 0, 0.5, 0.25], ["Si", "2b", 0, 0, 0.5], ["Si", "2d", 0, 0.5, 0.75], ["P", "8g", 0.2288, 0.2354, 0.3657]], "relaxed_in": "r²SCAN", "starting_structure": "a calculated one from the Open Quantum Materials Database"}, "ground_state": {"method": "r²SCAN", "program": "our DFT code", "energy_above_hull_meV_per_atom": 54, "magnetic_order": "none"}, "notes_on_the_results": {"notes": ["VASP then ran HSE06 on four of the defect's structures and on the perfect cell, with the atoms held. Those are the states that were stable in r²SCAN or might become so, and the hybrid hasn't tested any other charge. The valence-band top is the perfect cell's highest level, moved by r²SCAN's step from its k-point to the true top, and the gap of 2.0 eV is HSE06's by our DFT code.", "A carrier is widely spread in the hybrid. In so small a cell its exchange with itself and the size correction then make its level too deep, so that isn't settled. In our tests such acceptors came out 0.15 to 0.35 eV deeper than measured.", "As the Fermi level rises through the gap, the defect's charge goes from 0 to −1. (0/−1) isn't settled, and came out 0.37 eV above the valence-band top and 1.61 eV below the conduction-band bottom. No positive state was found to be stable in the gap (but no starting structure put a second hole into the first one's distortion).", "Counting from the valence-band top, the study from r²SCAN's energies, in the same gap, has (0/−1) at 0.21 eV. That study's energy at a charge of 0 isn't plain r²SCAN's, whose self-interaction tends to spread a carrier. The trapped hole's energy is taken from its orbital, as calculated in the same structure without that carrier.", "At a charge of −1, it has 4 P at 2.39 Å, where Be had 4 P at 2.23 Å. At a charge of 0, with one unpaired electron and 57% of the atoms' spin on five P, it has 4 P at 2.40 Å, where Be had 4 P at 2.23 Å.", "At a charge of 0 a carrier has a wide orbital, which in so small a cell gains up to 0.15 eV too much by exchange with itself, so it may be bound that much less."]}, "run_times": {"this_property": ["Our DFT code, r²SCAN single point (8 atoms, 75 k-points): 4 s on 4 vCPUs (Intel Xeon 6975P-C).", "Our DFT code, HSE06 single point with band energies (8 atoms, 75 k-points, bands at 4 k-points): 44 s on 16 vCPUs (Intel Xeon).", "Our DFT code, r²SCAN single point with band energies (8 atoms, 128 k-points, bands at 4 k-points): 4 s on 4 vCPUs (AMD EPYC 9R45).", "Our DFT code, r²SCAN DFPT Γ-point phonons, permittivity and Born charges with their ground state (8 atoms, 5×5×5 k-mesh, further k-points of its own for the field's response): 52 s on 4 vCPUs (Intel Xeon 6975P-C).", "pydefect, finite-size charge corrections, 16 runs: 2 to 4 s each on 4 vCPUs, summing to 46 s.", "Its runs, timed or not, include those on the perfect crystal, and the semilocal search for the defect's structures."]}}